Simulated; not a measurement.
{"formula": "GaN", "space_group": "P6_3mc", "property": "a dopant's or impurity's charge states, levels and formation energy", "of": {"defect": "Cl on N's site"}, "series": ["Guests on N's site in GaN (P6_3mc)", "Cl on N's site in different crystals"], "results": {"r²SCAN": {"method": {"name": "r²SCAN supercell at one k-point, searched from several starting structures in PBEsol, corrected for its size, and set against HSE06's band edges, with the energies of the states that are stable or nearly so from a larger supercell of 140 atoms", "program": "VASP 6.6.1 for the supercells and the alignment of the band edges, and our DFT code for the host's permittivities, gap in HSE06 and competing phases, with our own scripts for the search, the relaxations and the size correction", "known_error": "As it's run here, against 16 measured levels of s and p elements on a site (12 in Si or Ge), this method was 0.09 eV off on average, or 7% of the gap (34% at worst), where guessing mid-gap is 31% off. That passed our mark. It gave no value for 2 more. The tests of the method as it's run here weren't blind: the calculation, and our rules for which values count, were refined after results on those cases had been seen, though nothing was fitted to them. Formation energies were checked only for 8 interstitial 3d metals in Si, and were 0.43 eV (16%) from measured ones on average, and mostly too low.", "formation_energies": "They are VASP's, all lowered by 0.26 eV, which is our DFT code's difference from it on single points at a charge of +2, each with its own elements. That is because VASP's PAW files here are lighter."}, "values": {"host_band_gap_in_HSE06_eV": 3.21, "stable_charges": [2, 1, 0], "further_charges_may_be_stable": true, "transition_levels": [{"charges": "+2/+1", "rests_on": "a hydrogen-like model with r²SCAN's band mass", "above_valence_band_eV": 3.1, "below_conduction_band_eV": 0.11, "kind": "shallow donor"}, {"charges": "+1/0", "rests_on": "a hydrogen-like model with r²SCAN's band mass", "above_valence_band_eV": 3.19, "below_conduction_band_eV": 0.03, "kind": "shallow donor"}], "formation_energy_with_fermi_level_at_valence_band_top_eV": {"+2": -1.33, "+1": 1.77, "0": 4.96}, "formation_energy_with_fermi_level_in_mid_gap_eV": 1.88, "growth_for_these_energies": {"favours_the_defect": "most", "chemical_potentials_from_elements_at_0_K_eV": {"Cl": -1.82, "N": -1.3}, "in_equilibrium_with": ["elemental Ga", "solid GaCl₂ (structure by analogy)"]}}, "bader_charges": {"method": "Bader's partition of r²SCAN's density in our DFT code, on VASP's structures and spins, in units of e. They are usually much smaller than formal charges.", "by_the_cell's_charge": {"+2": {"guest": -0.66, "atom_that_it_replaces": -1.67, "nearest_neighbours": [{"element": "Ga", "count": 4, "mean_charge": 1.65, "in_the_perfect_crystal": 1.67}]}}}, "second_code": {"method": "Our DFT code repeated the stable states in r²SCAN as single points on VASP's structures and spins, with its own PAW files and its own energies of the elements. It then searched each for a lower electronic state, with the spin free and the atoms held. The structures, the band edges, any change in a larger supercell and any hydrogen-like estimate are taken from the first calculation, so those aren't checked.", "formation_energy_from_the_elements_in_mid_gap": {"dft_eV": 1.36, "difference_as_percent": -16.1}, "search_by_charge": {"+2": "It found no state more than 0.05 eV lower."}}}, "HSE06": {"method": {"name": "HSE06 supercell at one k-point, with the atoms relaxed from where r²SCAN left them after a search in PBEsol, and corrected for its size, with r²SCAN's changes of energy in a larger supercell of 140 atoms", "program": "Our DFT code, after the semilocal runs in VASP 6.6.1, with our own scripts for the search, the relaxations and the size correction", "known_error": "As it's run here, against 18 measured levels of s and p elements on a site (13 in Si or Ge), this method was 0.08 eV off on average, or 9% of the gap (36% at worst), and mostly too high, where guessing mid-gap is 32% off. That passed our mark. The tests of the method as it's run here weren't blind: the calculation, and our rules for which values count, were refined after results on those cases had been seen, though nothing was fitted to them."}, "values": {"host_band_gap_eV": 3.21, "stable_charges": [2, 1, 0], "further_charges_may_be_stable": true, "transition_levels": [{"charges": "+2/+1", "rests_on": "a hydrogen-like model with r²SCAN's band mass", "above_valence_band_eV": 3.1, "below_conduction_band_eV": 0.11, "kind": "shallow donor"}, {"charges": "+1/0", "rests_on": "a hydrogen-like model with r²SCAN's band mass", "above_valence_band_eV": 3.19, "below_conduction_band_eV": 0.03, "kind": "shallow donor"}]}}, "DD-RSH-CAM": {"method": {"name": "DD-RSH-CAM supercell at one k-point, with the atoms relaxed from where r²SCAN left them after a search in PBEsol, and corrected for its size, with r²SCAN's changes of energy in a larger supercell of 140 atoms", "program": "Our DFT code, after the semilocal runs in VASP 6.6.1, with our own scripts for the search, the relaxations and the size correction", "known_error": "As it's run here, against 16 measured levels of s and p elements on a site (13 in Si or Ge), this method was 0.10 eV off on average, or 10% of the gap (42% at worst), and mostly too high, where guessing mid-gap is 31% off. That passed our mark. It gave no value for 2 more. The tests of the method as it's run here weren't blind: the calculation, and our rules for which values count, were refined after results on those cases had been seen, though nothing was fitted to them."}, "values": {"host_band_gap_eV": 3.63, "stable_charges": [2, 1, 0], "further_charges_may_be_stable": true, "transition_levels": [{"charges": "+2/+1", "rests_on": "a hydrogen-like model with r²SCAN's band mass", "above_valence_band_eV": 3.52, "below_conduction_band_eV": 0.11, "kind": "shallow donor"}, {"charges": "+1/0", "rests_on": "a hydrogen-like model with r²SCAN's band mass", "above_valence_band_eV": 3.61, "below_conduction_band_eV": 0.03, "kind": "shallow donor"}]}}}, "formation_energy_from_the_elements_in_mid_gap": {"about": "The guest comes from its element at 0 K, and any atom that it replaces returns to its own, so no compound limits their chemical potentials. The Fermi level is in the middle of HSE06's gap, and each method has its own lowest charge there. The elements have r²SCAN's structures and magnetic orders in each method, but for weak moments and moves worth under 0.05 eV, and any change that r²SCAN found in a larger supercell is added in each. Unless it's noted otherwise, the r²SCAN and rev-vdW-DF2 values are VASP's, shifted by our DFT code's difference from it on single points in r²SCAN. The HSE06 value comes from the same code and supercells as its levels, with no dispersion forces. The rev-vdW-DF2 value comes from single points in VASP on r²SCAN's structures and spins, at each charge within 0.5 eV of the lowest in r²SCAN. HSE06's and rev-vdW-DF2's formation energies haven't been checked against measurements. The shift of VASP's values is 0.26 eV downwards.", "r²SCAN": {"program": "VASP, shifted towards our DFT code", "charge": 2, "energy_eV": 1.36}, "HSE06": {"program": "our DFT code", "charge": 2, "energy_eV": 1.38, "by_charge_with_fermi_level_at_valence_band_top_eV": {"+2": -1.83}}, "rev-vdW-DF2": {"program": "VASP, shifted towards our DFT code", "charge": 2, "energy_eV": 1.42}, "agreement": {"on_the_sign": "they agree", "spread_eV": 0.06, "spread_as_percent_of_the_mean_size": 4}}, "explaining_quantities": {"about": "These are for the first supercell, and the charges that came out stable, except those whose energy is only an estimate. Each functional relaxes from the last one's structure, and stops once it's predicted to gain under 8 meV more (16 in r²SCAN, after its first step), so distances may be a few hundredths of an Å off its own minimum, or still the last one's. One k-point can split bonds that should be equal, by as much as 6% for a soft centre in a narrow gap, and so a splitting of that size doesn't show a real distortion. A guest's move off its site may be false too. Orbitals are Kohn–Sham ones at the supercell's one k-point, which misses the band edges, and count from that functional's own valence-band top with no correction for the cell's charge, so they aren't transition levels. The nearest atoms needn't all be bonded.", "host_band_edges_on_r²SCAN's_structure_with_the_mean_potentials_aligned": {"r²SCAN": {"valence_band_top_eV": 0.0, "conduction_band_bottom_eV": 2.33}, "HSE06": {"valence_band_top_eV": -0.56, "conduction_band_bottom_eV": 2.65}}, "host_static_permittivity_in_r²SCAN_principal_values": [9.6, 9.6, 10.6], "r²SCAN": {"moments_and_shares": "within VASP's atomic spheres", "nearest_atoms_of_the_replaced_atom_Å": {"Ga": [1.95, 1.95, 1.95, 1.95]}, "by_charge": {"+2": {"nearest_atoms_Å": {"Ga": [2.34, 2.34, 2.34, 2.4]}, "guest_off_its_site_Å": 0.05, "largest_move_of_a_host_atom_Å": 0.51, "the_cell's_moment_μB": 0, "highest_filled_orbital": {"eV": -0.26, "percent_on_the_guest": 0}, "lowest_empty_orbital": {"eV": 3.19, "percent_on_the_guest": 1}}}}, "HSE06": {"moments_and_shares": "Hirshfeld's and Voronoi's, in our DFT code", "nearest_atoms_of_the_replaced_atom_Å": {"Ga": [1.95, 1.95, 1.95, 1.95]}, "by_charge": {"+2": {"no_atom_moved_in_this_functional": true, "nearest_atoms_Å": {"Ga": [2.34, 2.34, 2.34, 2.4]}, "guest_off_its_site_Å": 0.05, "largest_move_of_a_host_atom_Å": 0.51, "the_cell's_moment_μB": 0, "highest_filled_orbital": {"eV": -0.3, "percent_on_the_guest": 0}, "lowest_empty_orbital": {"eV": 4.09, "percent_on_the_guest": 1}}}}, "DD-RSH-CAM": {"moments_and_shares": "Hirshfeld's and Voronoi's, in our DFT code", "nearest_atoms_of_the_replaced_atom_Å": {"Ga": [1.95, 1.95, 1.95, 1.95]}, "by_charge": {"+2": {"nearest_atoms_Å": {"Ga": [2.34, 2.34, 2.34, 2.4]}, "guest_off_its_site_Å": 0.06, "largest_move_of_a_host_atom_Å": 0.51, "the_cell's_moment_μB": 0, "highest_filled_orbital": {"eV": -0.32, "percent_on_the_guest": 0}, "lowest_empty_orbital": {"eV": 4.62, "percent_on_the_guest": 1}}}}}, "structure": {"host": {"relaxed_in": "r²SCAN", "relaxed_by": "our DFT code", "cell": {"a": 3.184, "c": 5.184}, "sites": [["Ga", "2b", "1/3", "2/3", 0], ["N", "2b", "1/3", "2/3", 0.3768]], "starting_structure": "a calculated one from the Materials Project"}, "defect_in_r²SCAN": {"supercell_vectors_Å": [[9.552, 0.0, 0.0], [4.776, 8.272, 0.0], [0.0, 0.0, 10.369]], "the_16_nearest_atoms_from_the_guest_by_charge_Å": {"+2": [["Ga", -0.01, 2.18, 0.83], ["Ga", 1.89, -1.1, 0.83], ["Ga", -1.9, -1.1, 0.83], ["Ga", 0.0, 0.0, -2.4], ["N", -1.62, -0.93, -2.59], ["N", 1.6, 2.76, 0.04], ["N", 3.2, 0.0, 0.04], ["N", 1.62, -0.94, -2.59], ["N", 0.0, 1.88, -2.59], ["N", -1.61, 2.76, 0.04], ["N", 1.59, -2.78, 0.04], ["N", -3.2, 0.0, 0.04], ["N", -1.6, -2.78, 0.04], ["N", -1.61, -0.93, 2.69], ["N", 1.61, -0.93, 2.69], ["N", 0.0, 1.86, 2.69]]}}}, "notes": {"on all the methods": ["Charges from +2 to 0 were calculated, in a supercell of 72 atoms whose images lie 9.6 Å apart. There, at one mean-value k-point, away from Γ, VASP relaxed 17 defect structures with PBEsol, and then, with r²SCAN, the best at each charge that the defect held. A relaxation stops, often at its first step in the second functional, once it is predicted to gain under 4 meV more in the first or 8 meV in the second (16 after its first step), and that gain is counted. One that runs out of steps may have up to 50 meV left. The size correction (after Kumagai and Oba) uses a static permittivity of 9.6 to 10.6 by axis. Of the structures in PBEsol, 4 began from random distortions, at a charge of +2. Where PBEsol left other forms near the best there, the lowest few were relaxed in r²SCAN too. Last, one in PBEsol began from the best structure of a nearby charge. That stage found no clearly lower state that is counted.", "At a charge of +2, it has 4 Ga at 2.34 to 2.40 Å, where N had 4 Ga at 1.95 Å.", "No run was made at a negative charge, since the search stops where PBEsol shows no level of the defect's own for more electrons, so such a state isn't ruled out.", "Only the nearest neighbours are listed, so longer bonds may be left out.", "Every value leaves out spin–orbit coupling, which in r²SCAN hardly changes the host's gap.", "The host was relaxed with its symmetry kept. On a coarser k-mesh that both codes took, VASP's gap with the supercell's PAW files differs from our DFT code's in HSE06 by −0.009 eV (−0.3%), and in DD-RSH-CAM by −0.003 eV (−0.1%).", "DD-RSH-CAM's share of exact exchange comes from the electronic permittivity in r²SCAN, and wasn't made self-consistent. Fitted to the screening in the random-phase approximation on r²SCAN's bands, its inverse range is 1.44 Å⁻¹.", "The search can still miss a lower structure. In 91 settled defects of a random sample, twelve further random starting structures at each charge that they held lowered the least energy at some Fermi level by over 0.1 eV in 11, in r²SCAN's first supercell. The median of those falls was 0.4 eV (17% of the gap), and the largest 1.9 eV. Counting unstable charges too, 27 of 424 states fell by over 0.1 eV. This record's values include no such further random structures.", "To scale any error here, 0.1 eV is 3.1% of this crystal's gap in HSE06. The tests and other runs of ours that the methods' notes cite mostly used earlier builds of the programs."], "on r²SCAN": ["Aligned by the mean electrostatic potential, HSE06's valence-band top lies 0.56 eV below r²SCAN's, and its conduction-band bottom 0.32 eV above r²SCAN's, whose gap is 2.33 eV with the supercell's settings. Unless it is said below, a deep level stays put while those edges move, so its depth changes by that edge's shift.", "With r²SCAN, VASP also relaxed the states that are stable or nearly so in a larger supercell, of 140 atoms whose images lie 12.2 Å apart, and corrected them likewise. That changed their energies by −0.22 eV at +2. The results include those changes, while the structures are the first cell's. Any other charge takes the change of the nearest one that was repeated. Counting from the valence-band top, the first cell alone gave (+2/+1) shallow, about 0.11 eV from the conduction-band bottom by a hydrogen-like model; (+1/0) shallow, about 0.026 eV from the conduction-band bottom by a hydrogen-like model. A still larger cell might move the formation energy by up to as much again, either way.", "The level (+2/+1) is shallow: no deeper state of its electron was found by a search that began in PBEsol, and a hydrogen-like model with a calculated band mass of 0.19 free-electron masses binds it by roughly 0.11 eV. The level (+1/0) is shallow: no deeper state of its electron was found by a search that began in PBEsol, and a hydrogen-like model with a calculated band mass of 0.19 free-electron masses binds it by roughly 0.026 eV.", "Cl₂ and N₂ are taken as no richer than at 1000 K and 1 bar, and all else is at 0 K. With the Fermi level less than 0.67 eV above the valence-band top its energy is below zero, so it would form until it had pushed the Fermi level back.", "The supercell's shape and volume were held, and the strain around this Cl reaches its images, so the formation energies may be too high or too low.", "HSE06 often makes so wide a gap too narrow, by a few tenths of an eV or, in the widest, by over 2 eV, so levels may lie further from one edge or both than is given, and one just inside the true gap may be missed. The edges' error also passes into the formation energies of charged states, and of those with a shallow or localised carrier.", "The chemical potentials rest on energies at 0 K in r²SCAN, by our DFT code, of the elements, the host and any competing phases, each relaxed within its symmetry and searched for lower magnetic states in small cells. Those phases were picked from lists of known and predicted crystals by earlier calculations and learned potentials' estimates, so one may have been missed. Unmeasured cells that seem to be only the host with a little of the guest weren't counted."], "on HSE06": ["Our DFT code then relaxed the perfect cell and three of the defect's structures in HSE06, on the same lattice. The perfect cell's atoms hardly moved. The valence-band top and the gap of 3.21 eV are HSE06's by our DFT code for the crystal's own cell, whose atoms were relaxed likewise, but on a k-mesh and with its symmetry kept. That hardly changed the gap.", "At each structure's end our DFT code searched for a lower electronic state, with the net spin free. The atoms were held in that search, so it can miss a state that is lower only once they have moved. For the states that count it found none more than 0.03 eV lower.", "With r²SCAN, VASP also relaxed the states that are stable or nearly so in a larger supercell, of 140 atoms whose images lie 12.2 Å apart, and corrected them likewise. That changed their energies by −0.22 eV at +2. HSE06 wasn't run in that cell, and its energies at those charges are given the same changes. Any other charge takes the change of the nearest one that was repeated.", "As the Fermi level rises through the gap, the defect's charge goes from +2 to +1, then 0. (+2/+1) is shallow: no deeper state of its electron was found, and a hydrogen-like model with a calculated band mass of 0.19 free-electron masses binds it by roughly 0.11 eV. (+1/0) is shallow: no deeper state of its electron was found, and a hydrogen-like model with a calculated band mass of 0.19 free-electron masses binds it by roughly 0.026 eV. No negative state was found to be stable in the gap.", "Counting from the valence-band top, the study from r²SCAN's energies, in the same gap, has (+2/+1) shallow, about 0.11 eV from the conduction-band bottom by a hydrogen-like model; (+1/0) shallow, about 0.026 eV from the conduction-band bottom by a hydrogen-like model.", "In HSE06 some of the charge is in a band at a charge of +1, so that state is left out.", "The defect's own relaxation in HSE06 gained 0.00 eV at +2 and 0.03 eV at 0.", "These further numbers aren't settled. A state at a charge of +1 isn't counted, since some of the charge is in a band. If it is counted, then by HSE06's own states, at +2, +1 and 0, (+2/+1) lies 0.29 eV inside the conduction band. The energy of so spread an electron depends on the cell. At its one k-point, the perfect crystal's lowest empty level lies 1.03 eV above the conduction-band bottom, and the electron gains up to 0.16 eV by exchange with itself.", "A shallow level's depth isn't the hybrid's own, since the model takes the mass and permittivity that the study in r²SCAN used. HSE06 often makes so wide a gap too narrow, by a few tenths of an eV or, in the widest, by over 2 eV, so levels may lie further from one edge or both than is given, and one just inside the true gap may be missed."], "on DD-RSH-CAM": ["Our DFT code then relaxed the perfect cell and three of the defect's structures in DD-RSH-CAM, on the same lattice. The perfect cell's atoms hardly moved. The valence-band top and the gap of 3.63 eV are DD-RSH-CAM's by our DFT code for the crystal's own cell, whose atoms were relaxed likewise, but on a k-mesh and with its symmetry kept. That hardly changed the gap. DD-RSH-CAM's share of exact exchange falls from 100% at short range to 18% at long range, which is the inverse of the crystal's electronic permittivity, and is half way between at 0.3 Å.", "At each structure's end our DFT code searched for a lower electronic state, with the net spin free. The atoms were held in that search, so it can miss a state that is lower only once they have moved. For the states that count it found none more than 0.03 eV lower.", "With r²SCAN, VASP also relaxed the states that are stable or nearly so in a larger supercell, of 140 atoms whose images lie 12.2 Å apart, and corrected them likewise. That changed their energies by −0.22 eV at +2. DD-RSH-CAM wasn't run in that cell, and its energies at those charges are given the same changes. Any other charge takes the change of the nearest one that was repeated.", "As the Fermi level rises through the gap, the defect's charge goes from +2 to +1, then 0. (+2/+1) is shallow: no deeper state of its electron was found, and a hydrogen-like model with a calculated band mass of 0.19 free-electron masses binds it by roughly 0.11 eV. (+1/0) is shallow: no deeper state of its electron was found, and a hydrogen-like model with a calculated band mass of 0.19 free-electron masses binds it by roughly 0.026 eV. No negative state was found to be stable in the gap.", "Counting from the valence-band top, the study from r²SCAN's energies, in HSE06's gap of 3.2 eV, has (+2/+1) shallow, about 0.11 eV from the conduction-band bottom by a hydrogen-like model; (+1/0) shallow, about 0.026 eV from the conduction-band bottom by a hydrogen-like model.", "In DD-RSH-CAM some of the charge is in a band at a charge of +1, so that state is left out.", "The defect's own relaxation in DD-RSH-CAM gained 0.00 eV at +2 and 0.02 eV at 0.", "These further numbers aren't settled. A state at a charge of +1 isn't counted, since some of the charge is in a band. If it is counted, then by DD-RSH-CAM's own states, at +2, +1 and 0, (+2/+1) lies 0.18 eV inside the conduction band. The energy of so spread an electron depends on the cell. At its one k-point, the perfect crystal's lowest empty level lies 1.14 eV above the conduction-band bottom, and the electron gains up to 0.35 eV by exchange with itself.", "A shallow level's depth isn't the hybrid's own, since the model takes the mass and permittivity that the study in r²SCAN used."]}, "run_times": ["HSE06 single point, with a search for lower states, in our DFT code (72 atoms): 183 s on 8 vCPUs (AMD EPYC).", "HSE06 relaxation, with a search for lower states, in our DFT code (72 atoms): 93 s on 8 vCPUs (AMD EPYC).", "HSE06 band edges of the host in our DFT code (4 atoms): 6 s on 16 vCPUs (AMD EPYC).", "HSE06 relaxation of the host's own cell in our DFT code (4 atoms): 14 s on 8 vCPUs (Intel Xeon).", "HSE06 band edges of the host in our DFT code (4 atoms): 13 s on 8 vCPUs (AMD EPYC).", "HSE06 relaxation, with a search for lower states, in our DFT code, 3 runs (72 atoms): 15 to 17 s each on one H200.", "DD-RSH-CAM single point, with a search for lower states, in our DFT code (72 atoms): 326 s on 8 vCPUs (AMD EPYC).", "DD-RSH-CAM relaxation, with a search for lower states, in our DFT code (72 atoms): 157 s on 8 vCPUs (AMD EPYC).", "DD-RSH-CAM band edges of the host in our DFT code (4 atoms): 7 s on 16 vCPUs (AMD EPYC).", "DD-RSH-CAM relaxation of the host's own cell in our DFT code (4 atoms): 15 s on 8 vCPUs (AMD EPYC).", "DD-RSH-CAM band edges of the host in our DFT code (4 atoms): 21 s on 8 vCPUs (Intel Xeon).", "DD-RSH-CAM relaxation, with a search for lower states, in our DFT code, 3 runs (72 atoms): 23 to 30 s each on one H200.", "HSE06 single point of a reference in our DFT code, 2 runs (2 atoms): 6 to 8 s each on 8 vCPUs (AMD EPYC).", "r²SCAN single point, with a search for lower states, in our DFT code, 2 runs (72 atoms): 39 to 87 s each on 8 vCPUs (AMD EPYC).", "r²SCAN single point of a reference in our DFT code, 2 runs (2 atoms): 3 to 5 s each on 8 vCPUs (AMD EPYC)."]}